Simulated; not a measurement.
{"material": "amorphous HfO₂", "defect": "Ge in place of Hf", "method": "These results are calculated by density functional theory, in the hybrid HSE06 unless a key names another functional. The film is modelled by 6 periodic cells, with no surface, which were chosen from 12 for a low energy and a wide gap. First the learned potential PET-MAD-S 1.6 quenched them from the melt at about 70 K/ps, with springs to keep hot anions from pairing. r²SCAN then aged each by keeping whichever of over 100 local disturbances lowered it, and r²SCAN+rVV10 relaxed it to zero stress. Plain r²SCAN then relaxed its atoms once more. Each site is a random Hf atom of a cell. The film only relaxes about the defect, and isn't melted or annealed with it, so an impurity that was there during growth may be bonded otherwise. Our plane-wave PAW DFT code relaxed each charge at fixed volume and spin, first in r²SCAN (500 eV) from distorted starts and from the neighbouring charges' structures, and then in HSE06 (450 eV) from the best of those, at Γ. Spin–orbit coupling and zero-point motion are left out. Charged cells have Kumagai and Oba's correction, and vertical levels that of Gake et al., both in our own code, with the film's dielectric constants from perturbation theory in r²SCAN, at Γ in one to three of its cells.", "known_error": "In our tests, mostly on vacancies, H and main-group guests in oxides and nitrides, a site's thermodynamic level in HSE06 moved by 0.05 eV in VASP at the same structures (root mean square), by 0.2 in a cell four times as large, and by 0.2 with 60% more starts, which moved a mean of six sites by 0.1. Most hardly moved, and a few by 1 eV or more. Those starts moved HSE06's vertical levels by 0.4 eV, and formation energies in both HSE06 and r²SCAN by 0.2, apart from two sites in Si₃N₄. Where we compared them, HSE06's gaps of such cells lay from about 1.5 eV under measured ones (SiO₂ and AlN) to about 1 over (Nb₂O₅), so whether a level near an edge is in a real film's gap isn't settled.", "check_against_measurements": "In HSE06, eleven vertical levels in amorphous oxides were 0.9 eV from measured absorption, photoemission and detrapping energies (root mean square), which misses our bar of 0.6, though an absorption also has the attraction that these leave out. The error in a change was 1.2 eV, against 2.1 for predicting none. HSE06's thermodynamic levels in two silicate glasses failed against redox potentials in melts: under 80% of pairs were in order, and changes were worse than predicting none. A melt compensates each charge and these cells don't, and the errors follow the defect's charge, by about 1 eV for each unit.", "definitions": "A level is the Fermi level at which two relaxed charges are equal in energy, whatever barrier lies between them. A vertical level keeps the atoms of its first charge, and has no attraction between electron and hole. Each method's edges are its own highest filled and lowest empty levels of the same cell with nothing added. They can be tail states, and they and the film's own traps can lie on the miscoordinated atoms that a fast quench leaves. U is the level at which a charge gains an electron less that at which it loses one. It is given only at sites where every carrier is on or beside the defect, and the spin on the Ge changes in both steps with no bond between anions made or broken, so its mean needn't be the difference of the mean levels. A carrier counts as spread if under about half of it lies in a sphere of 15 atoms' volume. So small a cell can't hold a shallow, hydrogen-like state. A state with no unpaired electron is spin-restricted. Each method has its own state of each charge, which is the lowest that it found, except that one with a spread carrier has to be 0.7 eV lower to count, and one with a carrier trapped elsewhere 0.5 eV. Charges that weren't tried can be lower, as the film itself can trap further carriers. A bond is any contact within 0.45 Å of the covalent radii's sum that no third atom bridges at over 80°. Formation energies have the Fermi level at the method's own valence edge, and exchange atoms with Ge and hcp Hf. They leave out what the glass itself gained, where undoing the defect shows a gain. If the Ge held all the change, its formal valence would be the charge plus 4. An atom's spin or share is that in its Voronoi cell.", "charges_tried": ["+1", "0", "−1", "−2"], "site": "2 of 6", "place_angstrom": [0.23, 10.12, 8.13], "bonds_of_the_Hf_that_was_there_in_r2scan": "O at 2.06, O at 2.07, O at 2.14, O at 2.15, O at 2.16, O at 2.18, O at 2.21 Å", "the_host_cells_atoms_by_number_of_bonds_in_r2scan": {"Hf": {"6": 9, "7": 20, "8": 6, "9": 1}, "O": {"2": 1, "3": 37, "4": 32, "5": 2}}, "structure_before_relaxing_made_from_the_r2scan_host": {"lattice_angstrom": [[10.716, 0.198, -0.135], [0.195, 10.856, 0.181], [-0.131, 0.181, 10.721]], "positions_angstrom": {"Hf1": [1.67, 3.96, 5.41], "Hf2": [6.84, 9.04, 3.73], "Hf3": [1.4, 0.49, 5.13], "Hf4": [10.37, 1.7, 2.47], "Hf5": [6.75, 5.89, 2.44], "Hf6": [5.94, 1.47, 8.75], "Hf7": [9.3, 11.17, 10.78], "Hf8": [10.06, 5.91, 7.61], "Hf9": [9.34, 3.9, 4.69], "Hf10": [2.89, 4.46, 9.14], "Hf11": [5.9, 4.32, 7.35], "Hf12": [5.94, 4.17, 10.67], "Hf13": [2.96, 1.64, 7.52], "Hf14": [10.06, 9.2, 4.92], "Hf15": [5.26, 6.97, 9.06], "Hf16": [3.14, 9.58, 9.57], "Hf17": [7.66, 6.71, 5.67], "Hf18": [6.6, 9.41, 0.5], "Hf19": [2.44, 4.19, 1.81], "Hf20": [4.82, 9.37, 6.46], "Hf21": [9.97, 4.2, 0.06], "Hf22": [1.61, 8.99, 2.24], "Hf23": [10.19, 6.52, 2.88], "Hf24": [7.77, 9.19, 8.01], "Hf25": [6.88, 1.93, 2.2], "Hf26": [4.4, 6.13, 4.87], "Hf27": [4.11, 7.13, 1.28], "Hf28": [2.0, 7.46, 6.84], "Hf29": [1.72, 1.21, 0.14], "Hf30": [8.98, 7.84, 10.76], "Hf31": [9.47, 2.66, 7.6], "Hf32": [4.57, 2.64, 4.63], "Hf33": [1.31, 6.86, 10.36], "Hf34": [4.22, 10.75, 2.73], "Hf35": [7.54, 0.67, 5.51], "O36": [5.91, 6.32, 6.53], "O37": [1.08, 9.46, 6.24], "O38": [8.3, 10.36, 4.19], "O39": [10.89, 7.74, 1.1], "O40": [1.42, 5.94, 8.25], "O41": [3.9, 3.96, 0.49], "O42": [8.36, 4.91, 6.44], "O43": [4.77, 8.72, 10.52], "O44": [1.63, 2.27, 1.87], "O45": [2.92, 12.92, 5.52], "O46": [9.86, 4.17, 8.78], "O47": [5.77, 6.01, 0.48], "O48": [3.08, 4.05, 3.8], "O49": [10.38, 2.18, 0.23], "O50": [2.34, 2.45, 9.4], "O51": [8.77, 2.79, 3.06], "O52": [10.02, 6.48, 9.68], "O53": [5.26, 10.09, 4.49], "O54": [4.22, 5.5, 7.98], "O55": [8.57, 6.46, 1.55], "O56": [6.48, 1.84, 4.32], "O57": [3.57, 8.38, 7.98], "O58": [6.67, 10.97, 7.29], "O59": [7.33, 10.84, 9.79], "O60": [0.13, 5.08, 4.43], "O61": [7.0, 8.8, 5.87], "O62": [0.42, 2.4, 4.34], "O63": [8.83, 2.14, 5.75], "O64": [1.35, 4.74, 10.56], "O65": [10.68, 10.97, 4.02], "O66": [6.36, 8.0, 1.96], "O67": [7.37, 2.75, 7.96], "O68": [8.59, 9.35, 1.06], "O69": [3.64, 8.67, 2.54], "O70": [2.53, 3.62, 7.25], "O71": [4.54, 1.8, 2.78], "O72": [8.55, 0.98, 1.52], "O73": [10.65, 4.05, 6.44], "O74": [2.51, 5.83, 5.66], "O75": [3.22, 0.0, 0.67], "O76": [6.55, 5.36, 8.98], "O77": [4.63, 5.95, 2.85], "O78": [8.79, 7.82, 4.11], "O79": [1.26, 8.44, 8.75], "O80": [4.18, 0.38, 8.78], "O81": [0.54, 10.55, 1.32], "O82": [3.32, 10.74, 6.54], "O83": [2.19, -0.24, 3.37], "O84": [8.21, 5.38, 3.88], "O85": [5.37, 4.34, 5.25], "O86": [2.31, 6.24, 1.68], "O87": [6.34, 3.89, 2.11], "O88": [6.27, 7.04, 4.18], "O89": [4.9, 2.24, 6.76], "O90": [5.87, 8.63, 8.04], "O91": [10.81, 4.87, 1.8], "O92": [6.27, 1.91, 0.17], "O93": [0.72, 1.14, 7.0], "O94": [8.09, 4.01, 0.23], "O95": [6.27, 10.57, 2.16], "O96": [10.72, 7.36, 6.23], "O97": [2.37, 8.43, 0.4], "O98": [3.75, 7.97, 5.53], "O99": [9.25, 10.14, 6.7], "O100": [8.51, 7.34, 7.49], "O101": [0.61, 8.02, 3.7], "O102": [9.55, 9.42, 9.36], "O103": [4.92, 3.32, 8.99], "O104": [7.22, 8.08, 9.89], "O105": [3.35, 6.57, 10.04], "O106": [1.63, 10.9, 9.43], "O107": [9.58, 1.03, 8.72], "Ge108": [0.23, 10.12, 8.13]}}, "gap_in_hse06_ev": 5.43, "gap_in_r2scan_ev": 4.33, "levels": [{"charges": "+1/0", "above_valence_edge_in_hse06_ev": 0.54, "below_conduction_edge_in_hse06_ev": 4.89, "above_valence_edge_in_r2scan_ev": 0.14, "notes_on_hse06": ["Here the spin changes on the atoms beside the Ge, and hardly on the Ge itself."]}, {"charges": "0/−1", "above_valence_edge_in_hse06_ev": 3.85, "below_conduction_edge_in_hse06_ev": 1.58, "above_valence_edge_in_r2scan_ev": 3.02}, {"charges": "−1/−2", "above_valence_edge_in_hse06_ev": 2.92, "below_conduction_edge_in_hse06_ev": 2.51, "above_valence_edge_in_r2scan_ev": 2.25}, {"charges": "0/−2", "above_valence_edge_in_hse06_ev": 3.38, "below_conduction_edge_in_hse06_ev": 2.05, "above_valence_edge_in_r2scan_ev": 2.63}], "vertical_levels": [{"from_charge": "+1", "to_charge": "0", "above_valence_edge_in_hse06_ev": 2.34, "below_conduction_edge_in_hse06_ev": 3.09}, {"from_charge": "−1", "to_charge": "0", "above_valence_edge_in_hse06_ev": 1.74, "below_conduction_edge_in_hse06_ev": 3.69}, {"from_charge": "−1", "to_charge": "−2", "above_valence_edge_in_hse06_ev": 4.41, "below_conduction_edge_in_hse06_ev": 1.03}, {"from_charge": "−2", "to_charge": "−1", "above_valence_edge_in_hse06_ev": 1.46, "below_conduction_edge_in_hse06_ev": 3.97}], "u_by_charge_in_hse06_ev": {"−1": -0.93}, "states_in_hse06": [{"charge": "+1", "unpaired_electrons": 1, "carriers": "on or beside the defect", "lowest_of_the_charges_tried_at_fermi_levels": "below 0.54 eV", "formation_energy_in_r2scan_ev": 6.79, "correction_included_in_hse06_ev": -0.15, "bonds_of_the_added_Ge": "O at 1.82, O at 1.86, O at 1.86, O at 1.89, O at 1.94, O at 2.12 Å", "atoms_with_most_spin": [{"atom": "O79", "spin": 0.5, "from_the_added_atom_angstrom": 1.8, "bonds": "Ge at 1.82, Hf at 2.24, Hf at 2.43 Å"}, {"atom": "O37", "spin": 0.46, "from_the_added_atom_angstrom": 2.9, "bonds": "Hf at 2.13, Hf at 2.14, Hf at 2.14 Å"}], "other_minima": [{"uncorrected_energy_over_this_in_hse06_ev": -0.27, "unpaired_electrons": 1, "carriers": "some trapped elsewhere in the film"}, {"uncorrected_energy_over_this_in_hse06_ev": 0.3, "unpaired_electrons": 1, "carriers": "some trapped elsewhere in the film"}], "unpaired_electrons_tried_in_either_method": [1], "starts": {"HSE06": 3, "r²SCAN": 9}, "largest_force_ev_per_angstrom": 0.027, "relaxed_positions_of_atoms_that_moved_over_0.15_angstrom": {"Hf16": [3.02, 9.66, 9.51], "Hf31": [9.2, 2.9, 7.61], "Hf33": [1.29, 6.65, 10.56], "O37": [1.34, 9.29, 5.91], "O40": [1.39, 6.18, 8.36], "O57": [3.51, 8.29, 8.09], "O67": [7.23, 2.86, 8.03], "O79": [1.18, 9.09, 8.03], "O93": [0.82, 0.92, 7.03], "O97": [2.22, 8.37, 0.2], "O99": [9.45, 10.19, 6.78], "O106": [1.26, 10.85, 9.64], "O107": [9.45, 1.15, 8.59], "Ge108": [0.07, 10.52, 8.21]}}, {"charge": "0", "unpaired_electrons": 0, "lowest_of_the_charges_tried_at_fermi_levels": "above 0.54 eV and below 3.38 eV", "formation_energy_in_r2scan_ev": 6.93, "bonds_of_the_added_Ge": "O at 1.82, O at 1.89, O at 1.89, O at 1.91, O at 1.95, O at 2.10 Å", "unpaired_electrons_tried_in_either_method": [0], "starts": {"HSE06": 2, "r²SCAN": 8}, "largest_force_ev_per_angstrom": 0.02, "relaxed_positions_of_atoms_that_moved_over_0.15_angstrom": {"Hf16": [2.99, 9.63, 9.51], "Hf28": [2.03, 7.59, 6.76], "Hf31": [9.24, 2.83, 7.63], "Hf33": [1.3, 6.71, 10.48], "O37": [1.35, 9.28, 5.76], "O40": [1.4, 6.13, 8.33], "O67": [7.25, 2.84, 8.03], "O79": [1.26, 8.95, 8.31], "O82": [3.48, 10.74, 6.49], "O93": [0.87, 0.82, 7.05], "O99": [9.5, 10.14, 6.8], "O106": [1.28, 10.88, 9.69], "O107": [9.5, 1.09, 8.59], "Ge108": [0.15, 10.39, 8.25]}}, {"charge": "−1", "unpaired_electrons": 1, "carriers": "on or beside the defect", "formation_energy_in_r2scan_ev": 9.95, "correction_included_in_hse06_ev": 0.28, "bonds_of_the_added_Ge": "O at 1.86, O at 1.87, O at 1.90, O at 2.08 Å", "atoms_with_most_spin": [{"atom": "Ge108", "spin": 0.48}], "unpaired_electrons_tried_in_either_method": [1], "starts": {"HSE06": 1, "r²SCAN": 12}, "largest_force_ev_per_angstrom": 0.046, "relaxed_positions_of_atoms_that_moved_over_0.15_angstrom": {"Hf31": [10.01, 2.52, 7.53], "O37": [1.25, 9.34, 6.01], "O42": [8.5, 5.01, 6.38], "O50": [2.2, 2.44, 9.33], "O63": [8.93, 2.2, 5.89], "O67": [7.2, 2.79, 7.94], "O73": [10.77, 4.14, 6.41], "O93": [0.94, 1.33, 6.99], "O106": [1.47, 10.79, 9.56], "Ge108": [0.18, 9.95, 8.5]}}, {"charge": "−2", "unpaired_electrons": 0, "carriers": "on or beside the defect", "lowest_of_the_charges_tried_at_fermi_levels": "above 3.38 eV", "formation_energy_in_r2scan_ev": 12.19, "correction_included_in_hse06_ev": 0.69, "bonds_of_the_added_Ge": "O at 1.92, O at 1.94, O at 1.95 Å", "unpaired_electrons_tried_in_either_method": [0, 2], "starts": {"HSE06": 1, "r²SCAN": 17}, "largest_force_ev_per_angstrom": 0.014, "relaxed_positions_of_atoms_that_moved_over_0.15_angstrom": {"Hf3": [1.51, 0.38, 5.18], "Hf4": [10.38, 1.58, 2.57], "Hf11": [5.72, 4.29, 7.36], "Hf14": [10.31, 9.06, 5.18], "Hf25": [6.91, 1.81, 2.37], "Hf28": [2.2, 7.43, 6.91], "Hf31": [10.09, 2.48, 7.57], "Hf35": [7.62, 0.82, 5.57], "O37": [1.5, 9.24, 5.94], "O38": [7.91, 10.82, 3.97], "O42": [8.6, 5.08, 6.34], "O50": [2.12, 2.46, 9.31], "O51": [8.78, 2.7, 3.18], "O54": [4.11, 5.69, 7.94], "O55": [8.51, 6.59, 1.6], "O56": [6.52, 2.09, 4.46], "O57": [3.61, 8.54, 8.03], "O63": [8.96, 2.25, 5.95], "O65": [10.63, 10.92, 4.22], "O67": [7.09, 2.86, 7.92], "O70": [2.66, 3.71, 7.18], "O73": [10.81, 4.14, 6.42], "O76": [6.38, 5.32, 9.02], "O78": [8.82, 8.01, 4.2], "O79": [1.36, 8.32, 8.88], "O84": [8.35, 5.44, 3.81], "O93": [0.99, 1.31, 7.0], "O94": [8.08, 4.17, 0.22], "O96": [10.86, 7.36, 6.3], "O98": [3.91, 7.95, 5.66], "O99": [9.01, 10.1, 6.44], "O103": [4.72, 3.32, 8.99], "O106": [1.36, 10.77, 9.66], "O107": [9.33, 1.1, 8.71], "Ge108": [0.26, 9.81, 8.38]}}]}